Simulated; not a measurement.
{"formula": "CaMgF4", "space_group": "C2/c", "property": "Bader charges", "method": {"name": "r²SCAN, with Bader's analysis of the density", "program": "our DFT code", "known_error": "In our tests on over 100 crystals, our DFT code's and VASP's mean charges of an element differed by 0.01 e in the median, and by about 0.3 e at most, in perchlorates, where our DFT code's match a calculation with all the electrons."}, "notes": ["A Bader charge is not an oxidation state: in a salt it's usually smaller, and in an alloy it also counts how the atoms share the space.", "Our own script averages the atoms' charges, and gives any maximum of the density on a bond between two like atoms of a non-metal or metalloid to those atoms.", "The remaining notes are on the crystal's structure and ground state.", "The gap of a halide in r²SCAN is typically 25 to 35% too narrow, by our tests."], "caution": "The crystal's structure or ground state is in some doubt; see the notes after the results.", "values": {"mean_charges_e": {"Ca": 1.69, "Mg": 1.8, "F": -0.87}, "mean_basin_volumes_Å3": {"Ca": 11.2, "Mg": 4.7, "F": 14.4}}, "structure": {"cell": {"a": 6.907, "b": 10.84, "c": 5.081, "beta": 129.5}, "sites": [["Ca", "4e", 0, 0.1375, 0.25], ["Mg", "4e", 0, 0.5882, 0.25], ["F", "8f", 0.1494, 0.2907, 0.6493], ["F", "8f", 0.238, 0.4711, 0.2339]], "relaxed_in": "r²SCAN", "starting_structure": "a calculated one from the Alexandria database"}, "ground_state": {"method": "r²SCAN", "program": "our DFT code", "energy_above_hull_meV_per_atom": 36, "magnetic_order": "none"}, "notes_on_the_results": {"notes": ["The remaining notes are on the crystal's structure and ground state.", "Learned potentials relaxed some other structures of this formula and put them higher, and DFT didn't calculate them, so one may still be lower."]}, "run_times": {"this_property": ["Our DFT code, r²SCAN single point with Bader charges (12 atoms, 288 k-points): 19 s on 4 vCPUs (AMD EPYC)."]}}